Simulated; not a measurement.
{"formula": "Ba6IrAgAu2", "space_group": "R3", "property": "Mössbauer parameters", "of": {"nucleus": "197Au"}, "method": {"name": "r²SCAN", "program": "dft", "known_error": "Those of linear gold(I) were 11 to 38% too small, and those of square-planar gold(III) up to 1.9 mm/s off, most of all where the measured one is near zero."}, "notes": ["Spin–orbit coupling is left out, which can move the gradients at and beside Ir and Au. In our tests it moved some heavy elements' by next to nothing, and Bi's in Bi₂Se₃ by over half.", "The line was fitted to shifts from −1.47 to +2.45 mm/s, so one outside that range may be further off."], "structure": {"cell": {"a": 8.065, "c": 22.732}, "sites": [["Ba", "9b", -0.0002, 0.3114, 0], ["Ba", "9b", 0.0287, 0.67, 0.8234], ["Ir", "3a", 0, 0, 0.0759], ["Ag", "3a", 0, 0, 0.5791], ["Au", "3a", 0, 0, 0.2539], ["Au", "3a", 0, 0, 0.7434]], "relaxed_in": "r²SCAN", "starting_structure": "a calculated one from the Alexandria database"}, "values": {"sites": {"Au1": {"isomer_shift_mm_per_s": null, "quadrupole_splitting_mm_per_s": -0.21, "Vzz_1e21_V_per_m2": -1.95, "asymmetry": 0, "Vzz_axis": "along c"}, "Au2": {"isomer_shift_mm_per_s": null, "quadrupole_splitting_mm_per_s": -0.58, "Vzz_1e21_V_per_m2": -5.48, "asymmetry": 0, "Vzz_axis": "along c"}}}, "ground_state": {"method": "r²SCAN", "program": "dft", "energy_above_hull_meV_per_atom": null, "magnetic_order": "none"}, "notes_on_the_results": {"notes": ["The parameters are for atoms at rest. Velocities are for the γ ray of 77.3 keV. The splitting has the sign of eQVzz, for the ground level's tabulated quadrupole moment Q of +547 mb (Stone, IAEA, INDC(NDS)-0833, 2021). A site's number counts its element's sites in the structure's order.", "At Au1 the isomer shift comes out as +8.61 mm/s.", "At Au2 the isomer shift comes out as +8.60 mm/s.", "By Löwdin's projections in the DFT code, Au1's d orbitals hold 9.73 electrons, and dxy + dx²−y² − (dxz + dyz)/2 − dz² is +0.01, with z along the axis of Vzz; Au2's d orbitals hold 9.72 electrons, and dxy + dx²−y² − (dxz + dyz)/2 − dz² is −0.01, with z along the axis of Vzz. These counts move charge from anions to cations, so they compare only between sites with like neighbours, and to about 0.03 electron. A positive imbalance makes Vzz more positive, but uneven p orbitals, which aren't counted, often outweigh it.", "The isomer shift is against a source in Pt, from the density at the nucleus by a straight line that is fitted to the measured shifts of 12 sites. It misses those by nearly a fifth of their range, so the shift isn't given as a value.", "The remaining notes are on the crystal's structure and ground state.", "We don't give the energy above the hull, which is in doubt."]}, "run_times": {"this_property": ["r²SCAN single point with electric field gradients (10 atoms, 10×10×10 k-mesh): 2.2 min on 16 vCPUs (Intel Xeon).", "r²SCAN single point with electric field gradients on a coarser k-mesh as a check (10 atoms, 448 k-points): 1.9 min on 4 vCPUs (Intel Xeon).", "r²SCAN single point (10 atoms, 6×6×6 k-mesh): 26 s on 16 vCPUs (AMD EPYC).", "Together these used 50 vCPU-minutes."]}}